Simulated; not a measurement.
{"formula": "Ba8RhAs3Br4", "space_group": "R-3m", "property": "relaxed structure and formation energy", "method": {"name": "r²SCAN+rVV10", "program": "dft"}, "notes": ["A learned potential took the relaxation's first steps, and DFT finished it. No distortion of lower symmetry was looked for, except any that an order of spins or orbitals brings, so the crystal may be unstable against one.", "The hull is built from a list of measured and predicted phases of these elements, in the same method. Most of those were relaxed by a learned potential and then loosely by DFT, which in a few left the potential's cell as it was.", "In our tests the cohesive energies of 22 transition metals missed by 0.4 eV per atom on average, and a compound carries its elements' errors in proportion.", "A label such as Ba1 counts that element's sites, in the structure's order.", "The formation energy is relative to bcc Ba, fcc Rh, grey As and solid Br₂.", "Our list of phases has no other structure of this formula, so none was compared.", "In our tests on compounds of Rh, Ir, Pd, Pt or Au with oxygen or a halogen, the gap in r²SCAN+rVV10 was typically 30 to 50% narrower than HSE06's, which may itself be too wide."], "caution": "Some of these results are doubtful; see the notes after them.", "structure": {"cell": {"a": 9.37, "c": 23.418}, "sites": [["Ba", "6c", 0, 0, 0.2593], ["Ba", "18h", 0.162, 0.838, 0.0714], ["Rh", "3a", 0, 0, 0], ["As", "9e", 0.5, 0, 0], ["Br", "3b", 0, 0, 0.5], ["Br", "9d", 0.5, 0, 0.5]], "relaxed_in": "r²SCAN+rVV10", "before_relaxation": {"source": "a calculated one from the Alexandria database", "space_group": "R-3m", "cell": {"a": 9.461, "c": 24.105}, "sites": [["Ba", "6c", 0, 0, 0.2601], ["Ba", "18h", 0.1622, 0.8378, 0.0707], ["Rh", "3a", 0, 0, 0], ["As", "9e", 0.5, 0, 0], ["Br", "3b", 0, 0, 0.5], ["Br", "9d", 0.5, 0, 0.5]]}}, "values": {"formation_energy_eV_per_atom": -1.697, "energy_above_hull_meV_per_atom": 0, "cohesive_energy_eV_per_atom": 4.12, "band_gap_eV": 1.68, "density_g_per_cm3": 4.88, "volume_Å3_per_atom": 37.09, "magnetic_order": "none", "dimensions_of_bonding": 3, "is_polar": false, "nearest_neighbours_Å": {"Ba–Rh": 3.12, "Ba–As": 3.21, "Ba–Br": 3.47}, "neighbours": {"Ba1": "3 As at 3.21 Å and 3 Br at 3.47 Å [BaAs₃Br₃ octahedron, angles 85 to 94°]", "Ba2": "1 Rh at 3.12 Å, 2 As at 3.21 Å and 3 Br (2 at 3.48 and 1 at 3.56 Å)", "Rh": "6 Ba at 3.12 Å [octahedron, angles 86 to 94°]", "As": "6 Ba at 3.21 Å", "Br1": "6 Ba at 3.56 Å", "Br2": "6 Ba (2 at 3.47 and 4 at 3.48 Å)"}, "lowest_mixture_of_other_formulas": [{"formula": "Ba2AsBr", "space_group": "R-3m", "share_of_atoms": 0.75, "formation_energy_eV_per_atom": -1.892, "structure_is_from": "OQMD"}, {"formula": "Ba3RhBr2", "space_group": "Immm", "share_of_atoms": 0.141, "formation_energy_eV_per_atom": -1.396, "structure_is_from": "Alexandria"}, {"formula": "Ba2Rh2Br", "space_group": "R-3m", "share_of_atoms": 0.078, "formation_energy_eV_per_atom": -0.943, "structure_is_by_analogy": true}, {"formula": "Ba3Rh", "space_group": "C2/m", "share_of_atoms": 0.031, "formation_energy_eV_per_atom": -0.191, "structure_is_by_analogy": true}], "energy_above_that_mixture_meV_per_atom": -2}, "notes_on_the_results": {"notes": ["Through its 3 As and 3 Br, Ba1 shares edges with 12 Ba, and corners with 6 Ba (Ba–As/Br–Ba 180°). Through its 2 As and 3 Br, Ba2 shares edges with 8 Ba, and corners with 9 Ba (Ba–As/Br–Ba 82 to 180°). That count leaves out Rh.", "No moments survive from a start with parallel spins.", "Whether the band gap is direct is left open, since the calculated cell is nearly 4 copies of a smaller one, whose bands it folds together."], "on_the_method": {"known_error": "On compounds with a large volume per atom in our tests, it missed measured formation enthalpies by 0.06 eV per atom and volumes by 1.7% on average. Its competing phases and elements may have used any of our builds. Put on one zero, their energies agreed within 0.13 meV per atom in nine of ten, but about one magnetic run in fifty ended in another state."}}, "run_times": {"relaxation_and_ground_state": ["The learned potential PET-MAD, first guess at the structure, which DFT may not use (16 atoms): 17 s on 4 vCPUs (AMD EPYC).", "r²SCAN+rVV10 single point (16 atoms, 16 k-points, spin-polarised): 37 s on 4 vCPUs (Intel Xeon).", "r²SCAN+rVV10 relaxation, 2 runs (16 atoms): 9 s (16 k-points, 5 steps) and 17 s (4×4×4 k-mesh, 2 steps) on 16 vCPUs (Intel Xeon).", "r²SCAN+rVV10 single point with band energies, 2 runs (16 atoms, 16 k-points): 6 s (bands at 26 k-points) and 11 s (bands at 17 k-points) on 16 vCPUs.", "Together these used 15 vCPU-minutes."]}}